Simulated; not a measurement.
{"film": "amorphous In–Ga oxide (In:Ga = 1:2)", "defect": "an oxygen vacancy", "method": "Plane-wave PAW DFT in VASP 6.6.1, with the potentials In_d, Ga_d_GW, Zn, O and H, at 450 eV, in a periodic amorphous cell of about 72 metal atoms, made self-consistent at the one k-point (¼, ¼, ¼). Each run begins with a rough one in PBEsol, which in a charged cell gives a BRMIX warning, as it starts from neutral atoms. Every run is a single point at a structure that r²SCAN relaxed in our DFT code, in a cell that a learned potential had quenched. A defect's structure is a minimum from a search about one site. It needn't be the lowest there, nor its charge the stable one. The cell has one defect for about 100 O, and a uniform background cancels any charge. Its O are matched to the perfect film's by the least movement, which also names any vacant site, and a distance from the defect is from the nearest of that site and its H. r²SCAN and LAK are meta-GGAs, and HSE06 is a screened hybrid. A shift is a core electron's binding energy, as XPS sees it, less its element's mean in the perfect cell. An initial-state shift has no hole, and is that of the depth of r²SCAN's 1s level, for the metals too. A shift with the hole comes from the cost in total energy of taking an electron from one atom's O 1s, In 3d, Ga 2p or Zn 2p shell and out of the cell, while the valence electrons relax, without spin, and the atoms and the other core electrons are held. That cost less the 1s level's depth is set against its mean over eight O, or two atoms of that metal, drawn at random from the perfect cell, and the difference is added to the initial-state shift. A defect's cell is aligned with the perfect one on the levels of the half of the atoms that lie furthest from the defect. The atoms described are any hydroxyl's O, the nearest metal to any H on metal and, where electrons are trapped, the nearby metal or pair of metals whose spheres gain most s electrons in r²SCAN. Beside an H, those must also match the metals that hold the electrons in our DFT code. If that leaves no O or no metal, the most changed one is added, which is that within 4 Å whose 1s level the defect moves most, up or down. In, Ga and Zn count as bonded to O within 2.65, 2.35 and 2.5 Å, and to H within 2.45, 2.2 and 2.25, and H to O within 1.3.", "film's_making": "The film is modelled by 8 cubic, periodic and stoichiometric cells of 180 atoms, with no surface and no hydrogen of their own. A learned potential cooled each from a melt, at 10 K/ps from 1,900 to 700 K, at no pressure. r²SCAN relaxed the cells to zero pressure, though a cube keeps a shear stress of about 1 GPa, and aged them: it put a vacancy (neutral, and +2) or a proton at each O, or a hydride beside each metal atom, relaxed, undid that and relaxed again, and kept any form that was over 0.04 eV lower with no O–O or metal–metal bond. A wider search can still find lower ones. A sputtered or ALD film isn't made so, and its structure may differ.", "known_errors": "An initial-state shift can have the wrong sign beside a defect: in our first 450 or so defects, r²SCAN's hole added 0.4 to 1.0 eV at a hydroxyl, and took 0.3 to 1.0 eV from a metal with trapped electrons, 0.2 ± 0.1 from a hydride's metal and 0.1 ± 0.2 from an O beside a vacancy. Beside a charged defect that was alone, with no free carriers, the shifts would be roughly 0.2 eV higher for each positive charge and lower for each negative one, which can be 100% of them, and that isn't added. The few drawn atoms leave the zero of the shifts with a hole unsure by about 0.04 eV, or 8% of a shift of 0.5 eV. In five defects' cells, a cutoff of 600 eV or four k-points moved r²SCAN's shifts by at most 0.01 eV, or 2% of their mean size. Between gases, such shifts were within about 5% of those of PySCF with all electrons, though each metal had only two or three gases. No larger cell was tried, and no second code has repeated a film.", "lab_check": "Against hydroxyls' measured O 1s shifts in eight crystalline hydroxides and oxyhydroxides, r²SCAN's were 14% (0.16 eV) off on average, mostly too small, which passes our bar of 25%. LAK's and HSE06's were 12% off. In amorphous InGaZnO₄, ZnGa₂O₄ and ZnAl₂O₄, seven separations of O 1s from a metal's line, less the same in that metal's own oxide, were 92% (0.23 eV) off in r²SCAN, which misses that bar, though the sources themselves scatter by 0.1 to 0.3 eV. The shifts of metal–metal bonds in GaSe and InSe had the right sign and were 33% too small, but are too few for a test. No shift at a vacancy or a hydride was checked.", "series": "XPS shifts: oxygen vacancies in amorphous In–Ga oxide (In:Ga = 1:2)", "cell": {"name": "cell 7, site 89", "atoms_with_no_defect": "In24 Ga48 O108", "side_Å": 13.11, "film's_density_g/cm³": 5.82}, "charge": "0", "metals_about_the_vacant_site_in_the_perfect_film": "Ga3", "atoms_within_4_Å_of_the_defect_or_described_below,_by_their_numbers_in_this_cell,_xyz_in_Å": "the vacant site: 0.00 0.00 0.00; Ga 70: 1.35 -0.20 -0.48; Ga 44: -0.87 -1.14 -0.72; Ga 41: -1.77 1.16 0.95; O 114: -2.22 -0.60 0.58; O 131: 2.12 0.54 1.20; O 162: -0.52 1.39 2.21; O 119: 1.89 1.18 -1.54; O 125: -1.85 1.90 -0.76; O 73: 0.76 -0.97 -2.74; O 76: -0.65 -2.98 -0.44; O 108: -0.15 -1.89 2.45; O 143: -2.12 -0.78 -2.20; O 100: 2.45 -1.79 -0.92; In 23: 0.82 -0.19 3.10; In 9: 0.56 -3.39 1.32; Ga 65: -2.95 0.98 -2.01; O 173: 0.19 3.73 -0.85; Ga 37: 2.52 2.37 1.96", "about_this_form": ["The film doesn't go back once this defect is undone, so its changes include a lasting rearrangement."], "atoms": [{"line": "O 1s of atom 119", "is": "the most changed O within 4 Å", "neighbours_(and_how_many_O_each_metal_has)": "Ga at 1.82 Å (3 O), Ga at 1.89 Å (5 O), In at 2.10 Å (6 O)", "from_the_defect_Å": 2.7, "in_the_perfect_film": "Ga at 1.83 Å (4 O), Ga at 1.93 Å (5 O), In at 2.11 Å (5 O)", "moved_from_there_Å": 0.4, "initial-state_shift_in_r²SCAN_eV": -0.8, "of_which_the_change_from_the_perfect_film_eV": -0.76, "shift_with_the_hole_eV": {"r²SCAN": -0.88, "LAK": -0.92, "HSE06": -0.92}}, {"line": "Ga 2p of atom 44", "is": "a metal with a share of the trapped electrons", "neighbours": "O at 1.87, 1.95 and 1.97 Å; nearest metal Ga at 2.42 Å", "from_the_defect_Å": 1.6, "in_the_perfect_film": "O at 1.84, 1.85, 1.91, 2.03 and 2.11 Å; nearest metal Ga at 2.87 Å", "moved_from_there_Å": 0.33, "s_electrons_gained_in_r²SCAN": 0.13, "initial-state_shift_in_r²SCAN_eV": 0.24, "of_which_the_change_from_the_perfect_film_eV": 0.15, "shift_with_the_hole_eV": {"r²SCAN": -0.2, "LAK": -0.18, "HSE06": -0.22}}, {"line": "Ga 2p of atom 70", "is": "a metal with a share of the trapped electrons", "neighbours": "O at 1.82, 1.98 and 1.99 Å; nearest metal Ga at 2.42 Å", "from_the_defect_Å": 1.44, "in_the_perfect_film": "O at 1.82, 1.83, 1.86 and 1.86 Å; nearest metal Ga at 3.13 Å", "moved_from_there_Å": 0.6, "s_electrons_gained_in_r²SCAN": 0.1, "initial-state_shift_in_r²SCAN_eV": -0.14, "of_which_the_change_from_the_perfect_film_eV": 0.05, "shift_with_the_hole_eV": {"r²SCAN": -0.6, "LAK": -0.6, "HSE06": -0.62}}], "other_atoms_within_4_Å": {"columns": "the atom (and its neighbours), its distance from the defect in Å, its initial-state shift in r²SCAN, and the change in that from the perfect film, in eV", "rows": ["Ga 41 (4 O, was 5 O) 2.32 0.20 0.33", "O 114 (Ga3) 2.37 0.50 0.74", "O 131 (In2Ga2, was InGa2) 2.49 0.30 0.13", "O 162 (InGa2) 2.67 0.06 0.03", "O 125 (Ga3) 2.77 0.65 0.45", "O 73 (In2Ga, was InGa2) 3.01 -0.45 -0.66", "O 76 (InGa2) 3.08 0.08 -0.09", "O 108 (In3) 3.10 -0.19 0.11", "O 143 (In2Ga2) 3.16 0.82 -0.09", "O 100 (Ga3, was InGa2) 3.17 0.06 0.05", "In 23 (6 O, was 5 O) 3.21 -0.03 -0.28", "In 9 (4 O, was 5 O) 3.68 0.30 0.35", "Ga 65 (4 O) 3.70 0.39 0.01", "O 173 (InGa2) 3.83 -0.09 -0.04", "Ga 37 (5 O, was 4 O) 3.98 0.36 -0.15"]}, "initial-state_shifts_in_r²SCAN_of_the_cell's_107_O": {"mean_change_from_the_perfect_film_of_the_11_within_4_Å_eV": -0.01, "greatest_eV": {"here": 0.82, "at_the_same_sites_in_the_perfect_film": 1.1}, "number_over_+0.8_eV": {"here": 2, "at_the_same_sites_in_the_perfect_film": 2}}, "mean_seconds_for_one_hole_on_16_vCPUs,_with_the_last_two_starting_from_r²SCAN's_orbitals": {"the start in PBEsol": 263, "r²SCAN": 423, "LAK": 572, "HSE06": 2695}, "run_times": ["r²SCAN ground state, with core levels and field gradients, in VASP, 2 runs (179 to 180 atoms): 473 to 566 s each on 16 vCPUs (Intel Xeon).", "single points with a core hole in r²SCAN, then LAK, then HSE06, in VASP, 3 runs (179 atoms): 3,267 to 5,153 s each on 16 vCPUs (AMD EPYC, Intel Xeon).", "LAK ground state, with core levels and field gradients, in VASP (179 atoms): 865 s on 16 vCPUs (AMD EPYC).", "HSE06 ground state, with core levels and field gradients, in VASP (179 atoms): 2,933 s on 16 vCPUs (AMD EPYC)."]}